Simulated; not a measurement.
{"formula": "MgSi", "space_group": "Cmcm", "property": "Bader charges", "method": {"name": "r²SCAN, with Bader's analysis of the density", "program": "our DFT code", "known_error": "In our tests on over 100 crystals, our DFT code's and VASP's mean charges of an element differed by 0.01 e in the median, and by about 0.3 e at most, in perchlorates, where our DFT code's match a calculation with all the electrons."}, "notes": ["A Bader charge is not an oxidation state: in a salt it's usually smaller, and in an alloy it also counts how the atoms share the space.", "Our own script averages the atoms' charges, and gives any maximum of the density on a bond between two like atoms of a non-metal or metalloid to those atoms.", "Electrons between the atoms, as in an electride, count as an atom's unless the density has a maximum there."], "caution": "The crystal's structure or ground state is in some doubt; see the notes after the results.", "values": {"mean_charges_e": {"Mg": 1.58, "Si": -1.58}, "mean_basin_volumes_Å3": {"Mg": 6.7, "Si": 30.5}}, "structure": {"cell": {"a": 4.087, "b": 9.963, "c": 3.648}, "sites": [["Mg", "4c", 0, 0.1469, 0.25], ["Si", "4c", 0, 0.4226, 0.25]], "relaxed_in": "r²SCAN", "starting_structure": "a calculated one from the Open Quantum Materials Database"}, "ground_state": {"method": "r²SCAN", "program": "our DFT code", "energy_above_hull_meV_per_atom": 144, "magnetic_order": "none"}, "notes_on_the_results": {"notes": ["The remaining notes are on the crystal's structure and ground state.", "Another structure of this formula, one built by analogy with a form of SrSi, in space group Pnma, lies 28 meV per atom below the crystal."]}, "run_times": {"this_property": ["Our DFT code, r²SCAN single point with Bader charges (4 atoms, 2,816 k-points): 34 s on 4 vCPUs (Intel Xeon)."]}}